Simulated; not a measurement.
{"formula": "SrAg2PbCl8", "space_group": "P-1", "property": "electric field gradients and quadrupole couplings", "method": {"name": "r²SCAN+rVV10", "program": "dft", "known_error": "In our tests on 74 crystals, none a known magnet or with a U, 83 quadrupole couplings lay typically 10% from the measured ones, but small ones can be far off, and in four salts with nearly degenerate d orbitals Fe's Mössbauer splittings were mostly 1.6 to 3 times too large."}, "notes": ["The gradients are for atoms at rest. Vzz is the tensor's principal value of largest size. A coupling is the size of eQVzz/h, for the isotope's tabulated quadrupole moment Q (Stone, IAEA, INDC(NDS)-0833, 2021). A site's number counts its element's sites in the structure's order.", "Spin–orbit coupling is left out, which can move the gradients at and beside Pb. In our tests it moved some heavy elements' by next to nothing, and Bi's in Bi₂Se₃ by over half.", "We haven't compared a gradient at Pb with measurement, so the known error doesn't cover it.", "The gradients are those of the magnetic state, whose order, uneven filling of the orbitals or slight distortion can give a site a gradient or an asymmetry that the structure's symmetry forbids. Where it makes a site's atoms differ, the largest is given. An NQR line leaves out the hyperfine field of that order, which would split it.", "The remaining notes are on the crystal's structure and ground state.", "Without a U, the gap in r²SCAN+rVV10 of a compound with moments on an open d shell can be several times too narrow.", "r²SCAN+rVV10 can choose the wrong magnetic order, or give one to a crystal that really has none."], "caution": "The crystal's structure or ground state is in some doubt; see the notes after the results.", "values": {"sites": {"Ag": {"Vzz_1e21_V_per_m2": 0.44, "asymmetry": 0.33}, "Sr": {"Vzz_1e21_V_per_m2": -1.08, "asymmetry": 0.24, "isotope": "87Sr", "quadrupole_coupling_size_MHz": 7.95, "highest_NQR_line_MHz": 1.32}, "Pb": {"Vzz_1e21_V_per_m2": -3.83, "asymmetry": 0.3}, "Cl1": {"Vzz_1e21_V_per_m2": 13.7, "asymmetry": 0.33, "Vzz_axis": "towards a neighbouring Ag", "isotope": "35Cl", "quadrupole_coupling_size_MHz": 27.0, "highest_NQR_line_MHz": 13.7}, "Cl2": {"Vzz_1e21_V_per_m2": 12.9, "asymmetry": 0.37, "Vzz_axis": "towards a neighbouring Ag", "isotope": "35Cl", "quadrupole_coupling_size_MHz": 25.4, "highest_NQR_line_MHz": 13.0}, "Cl3": {"Vzz_1e21_V_per_m2": 12.9, "asymmetry": 0.41, "Vzz_axis": "towards a neighbouring Ag", "isotope": "35Cl", "quadrupole_coupling_size_MHz": 25.5, "highest_NQR_line_MHz": 13.1}, "Cl4": {"Vzz_1e21_V_per_m2": 13.6, "asymmetry": 0.22, "Vzz_axis": "towards a neighbouring Ag", "isotope": "35Cl", "quadrupole_coupling_size_MHz": 26.9, "highest_NQR_line_MHz": 13.6}}}, "structure": {"cell": {"a": 6.754, "b": 4.933, "c": 9.841, "alpha": 86.67, "beta": 78.66, "gamma": 78.53}, "sites": [["Ag", "2i", 0.5006, 0.5004, 0.2502], ["Sr", "1a", 0, 0, 0], ["Pb", "1b", 0, 0, 0.5], ["Cl", "2i", 0.2648, 0.9349, 0.7165], ["Cl", "2i", 0.2662, 0.9357, 0.2167], ["Cl", "2i", 0.2656, 0.4329, 0.4673], ["Cl", "2i", 0.2643, 0.4338, 0.9676]], "relaxed_in": "r²SCAN+rVV10", "starting_structure": "a calculated one from the Alexandria database"}, "ground_state": {"method": "r²SCAN+rVV10", "program": "dft", "energy_above_hull_meV_per_atom": 42, "magnetic_order": "antiferromagnetic"}, "notes_on_the_results": {"notes": ["By Löwdin's projections, Cl1's p orbital along the axis of Vzz holds 1.69 electrons, and the two across it 1.89 each on average; Cl3's p orbital along the axis of Vzz holds 1.70 electrons, and the two across it 1.88 each on average; Cl4's p orbital along the axis of Vzz holds 1.69 electrons, and the two across it 1.89 each on average. These counts move charge from anions to cations, so they compare only between sites with like neighbours, and to about 0.03 electron. In our tests an imbalance of under 0.2 electron followed the gradient poorly.", "The remaining notes are on the crystal's structure and ground state.", "The crystal's relaxation moved far from the starting structure."]}, "run_times": {"this_property": ["r²SCAN+rVV10 single point with electric field gradients (12 atoms, 126 k-points, spin-polarised): 1.9 min on 16 vCPUs (Intel Xeon).", "r²SCAN+rVV10 single point (12 atoms, 126 k-points, spin-polarised): 2.1 min on 16 vCPUs (Intel Xeon).", "Together these used 64 vCPU-minutes."]}}